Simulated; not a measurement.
{"formula": "Ni2TaIn", "space_group": "P4/mmm", "property": "orbital make-up of the electronic states", "method": {"name": "r²SCAN, with Löwdin's projections of the states", "program": "our DFT code", "known_error": "In our tests on 61 crystals, our DFT code and VASP agreed within 0.05 eV on a centre and 1 point on a share nine times in ten, but another choice of orbitals often changes a share by 10 to 60% of itself, and typically moves a centre by 0.1 eV, or by 0.3 for an early metal's d and 0.7 for a metal's p."}, "notes": ["Our DFT code projects the states on free atoms' orbitals, made orthogonal by Löwdin's method, and our own script averages over energy, so counts and shares are approximate.", "A shell's centre is the mean energy of the middle 80% of its filled states, over all its element's atoms, and its marks are the means around their 10% and 90% points. Its count includes its share of the bonds, so a formally empty shell has one too.", "Energies are from the Fermi level, and states are counted down to −12 eV, or −17 for Ta 5d, In 5s and In 5p. A shell may have gaps between its marks, so its centre is a mean and needn't be a level. Weight in a distant band can pull a mark far out, and the centre too.", "Densities of states are of both spins, and are converged to about 5%, except beside narrow peaks and in dips. Those at the Fermi level are averaged over about 0.1 eV, so beside a steep edge they take in its tail.", "The rest of the states lies in shells that aren't named, such as most elements' outer s, or in no orbital, as between the atoms. Most metals' empty p shells aren't projected on, so their neighbours' counts and shares take in part of that weight.", "These states are calculated without spin–orbit coupling, which would split In 5p and Ta 5d."], "caution": "The crystal's structure or ground state is in some doubt; see the notes after the results.", "structure": {"cell": {"a": 3.137, "c": 6.088}, "sites": [["Ni", "2g", 0, 0, 0.2155], ["Ta", "1c", 0.5, 0.5, 0], ["In", "1d", 0.5, 0.5, 0.5]], "relaxed_in": "r²SCAN", "starting_structure": "a calculated one from the Alexandria database"}, "values": {"filled_shells": {"Ni 3d": {"electrons_per_atom": 8.8, "centre_eV": -2.53, "lower_mark_eV": -4.0, "upper_mark_eV": -1.2}, "Ta 5d": {"electrons_per_atom": 4.0, "centre_eV": -3.41, "lower_mark_eV": -5.4, "upper_mark_eV": -0.8}, "In 5s": {"electrons_per_atom": 1.1, "centre_eV": -6.72, "lower_mark_eV": -9.6, "upper_mark_eV": -2.7}, "In 5p": {"electrons_per_atom": 2.5, "centre_eV": -4.0, "lower_mark_eV": -7.9, "upper_mark_eV": -1.0}}, "states_at_the_fermi_level_per_eV_per_atom": 0.44, "mean_states_per_eV_per_atom_in_ranges_from_the_fermi_level": {"−1.5 to 0 eV": 0.66, "−0.3 to 0 eV": 0.37, "0 to 0.3 eV": 0.75, "0 to 1.5 eV": 0.66}, "shares_at_the_fermi_level_percent": {"Ta 5d": 41, "Ni 3d": 40, "In 5p": 9, "In 5s": 2, "the rest": 8}, "states_at_the_fermi_level_per_eV_per_atom_of_its_element": {"Ni 3d": 0.35, "Ta 5d": 0.72, "In 5s": 0.036, "In 5p": 0.16}}, "ground_state": {"method": "r²SCAN", "program": "our DFT code", "energy_above_hull_meV_per_atom": 85, "magnetic_order": "none"}, "notes_on_the_results": {"notes": ["Within 1.5 eV of the Fermi level the density of states, per eV and atom and averaged over about 0.1 eV, is highest (1.33) at −1.00 eV. It stays above half of that from −1.33 to −0.73 eV. Within 1.5 eV of the Fermi level it is lowest (0.34) at +1.35 eV.", "The remaining notes are on the crystal's structure and ground state.", "Another structure of this formula, one built by analogy in space group Fm-3m, lies 10 meV per atom below the crystal."]}, "run_times": {"this_property": ["Our DFT code, r²SCAN single point with density of states (4 atoms, 726 k-points, 4,851-point k-mesh for the density of states): 30 s on 4 vCPUs (Intel Xeon)."]}}